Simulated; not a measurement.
{"formula": "GaSbTe3", "space_group": "P2_1/m", "property": "band gap", "method": {"name": "HSE06, without phonons or spin–orbit coupling, but for the values that name the coupling", "program": "dft"}, "notes": ["HSE06's band edges were sought on its k-mesh, at points where the ground state's bands lie at or near their edges, and where its own levels pointed to a narrower gap. So a place that symmetry doesn't fix is usually taken from those bands, and is only rough.", "The change that spin–orbit coupling makes to the gap is from HSE06 made self-consistent with it.", "In our tests on 16 gaps under 4 eV, HSE06 with the coupling was 0.2 eV narrower than measured on average, and it can be 1 eV narrower in an ionic crystal.", "Coordinates of k are in the reciprocal axes of the conventional cell."], "structure": {"cell": {"a": 6.896, "b": 4.231, "c": 11.515, "beta": 98.62}, "sites": [["Ga", "2e", 0.0194, 0.25, 0.2578], ["Sb", "2e", 0.4421, 0.25, 0.8255], ["Te", "2e", 0.1213, 0.25, 0.6342], ["Te", "2e", 0.3933, 0.25, 0.3248], ["Te", "2e", 0.7932, 0.25, 0.0538]], "relaxed_in": "r²SCAN+rVV10", "starting_structure": "a calculated one from the Alexandria database"}, "values": {"band_gap_eV": 0.52, "gap_type": "indirect", "valence_top_at": "near k = (0, 0.19, 0)", "conduction_bottom_at": "Γ", "least_direct_gap_eV": 0.72, "least_direct_gap_at": "near k = (0.25, 0, 0.31)", "band_gap_with_spin_orbit_eV": 0.46, "least_direct_gap_with_spin_orbit_eV": 0.61}, "ground_state": {"method": "r²SCAN+rVV10", "program": "dft", "energy_above_hull_meV_per_atom": 45, "band_gap_eV": 0.22, "band_gap_with_spin_orbit_eV": 0.18, "magnetic_order": "none"}, "notes_on_the_results": {"notes": ["At their nearest, the two edges' k-points lie 0.28 Å⁻¹ apart.", "The coupling changes the ground state's gap, and its direct gaps on average, by so little that the bands are taken not to be inverted by it."], "on_the_method": {"known_error": "In our tests on 27 semiconductors to which it gave under 1 eV, HSE06 missed the measured gap by 0.2 eV on average."}}, "run_times": {"this_property": ["HSE06 single point with band energies, 4 runs (10 atoms, 70 k-points): from 33 s (bands at 9 k-points) to 46 s (bands at 13 k-points) on 32 vCPUs (AMD EPYC), summing to 2.6 min.", "HSE06 single point with band energies, 6 runs (10 atoms): from 20 s (12 k-points, bands at 11 k-points) to 41 s (30 k-points, bands at 14 k-points) on 16 vCPUs (AMD EPYC), summing to 3.0 min.", "HSE06+SOC single point with band energies, 3 runs (10 atoms, 30 k-points): from 7.1 min (bands at 14 k-points) to 8.0 min (bands at 2 k-points) on 16 vCPUs (AMD EPYC), summing to 22 min.", "Together these used 8.1 vCPU-hours."]}}